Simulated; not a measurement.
{"formula": "ZnO", "space_group": "I4cm", "property": "spin–orbit splittings at the band edges", "method": {"name": "r²SCAN with spin–orbit coupling", "program": "dft", "known_error": "In our tests on 11 semiconductors with no atom heavier than tellurium, r²SCAN's split-off energies were typically 5% under the measured ones (in Carrier and Wei, arXiv:cond-mat/0403409), while its gaps are usually too narrow, and its spin splittings have had only one test against measurement (Sakano et al., arXiv:1205.3005)."}, "notes": ["The bands, and so the gap, were made self-consistent with spin–orbit coupling, with no atom moved.", "The remaining notes are on the crystal's structure and ground state.", "The gap of an oxide of Zn, Cd, In or tetravalent Sn in r²SCAN is often half the real one."], "caution": "Some of these results are doubtful; see the notes after them.", "values": {"r²SCAN_gap_without_the_coupling_eV": 1.37, "r²SCAN_gap_with_the_coupling_eV": 1.36, "valence_top_at": "Γ", "conduction_bottom_at": "Γ", "valence_spin_splitting_meV": 0, "valence_spin_splitting_coefficient_α_eV_Å": 0.06, "conduction_spin_splitting_meV": 0, "conduction_spin_splitting_coefficient_α_eV_Å": "under 0.05"}, "measured": ["Measured on ZnO (P63mc): band gap 3.2 eV (bulk).", "Measured on ZnO (hexagonal, P63mc): band gap 3.3 eV.", "Measured on ZnO (phase not stated): band gap 3.37 eV (direct, bulk, approximate)."], "structure": {"cell": {"a": 6.388, "c": 5.189}, "sites": [["Zn", "8c", 0.1506, 0.6506, 0], ["O", "8c", 0.1503, 0.6503, 0.3803]], "relaxed_in": "r²SCAN", "starting_structure": "a calculated one from the Alexandria database"}, "ground_state": {"method": "r²SCAN", "program": "dft", "energy_above_hull_meV_per_atom": 94, "magnetic_order": "none"}, "notes_on_the_results": {"notes": ["r²SCAN's gap with the coupling, 1.36 eV, is well under HSE06's with spin–orbit coupling, 2.65, which can make the spin splittings many times too large.", "Without the coupling, the valence edge at Γ has three levels within 91 meV. With it, the second pair of levels there lies 91 meV lower than the first, and the third 105 meV lower. The closest fit to one threefold level has a split-off energy of 28 meV. That doesn't count as a value, since unrelated levels can fit so small an energy by chance.", "Without the coupling, the conduction edge isn't a threefold level that lies clear of the other bands, so it gets no split-off energy.", "Spins at the valence edge: the band's two branches lie within 1 meV of each other. Near Γ they part by 2αk, with a linear coefficient α of 0.06 eV Å across [0 0 1] and next to nothing along it. The spins circle round the point at right angles to k, in Rashba's pattern. Their component along any one axis makes up at most 50% of their squared length, with each direction of k weighted by its splitting squared. Rashba's pattern makes up 100% of the spins' squared length, with the same weights.", "Spins at the conduction edge: the band's two branches lie within 1 meV of each other. Near Γ they have no splitting that is linear in k, or one with a coefficient under 0.05 eV Å. The fit gives about 0.006, which is too small to be resolved here.", "The remaining notes are on the crystal's structure and ground state.", "The crystal lies 94 meV per atom above another structure of this formula, a measured one (COD 2300450) in space group P6_3mc."]}, "run_times": {"this_property": ["r²SCAN+SOC single point with band energies (8 atoms, 96 k-points, with a search for the band edges over many further k-points): 6 s on 16 vCPUs (AMD EPYC)."]}}